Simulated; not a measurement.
{"formula": "LiSrSb", "space_group": "Pnma", "property": "Mössbauer parameters", "of": {"nucleus": "121Sb"}, "method": {"name": "r²SCAN+rVV10", "program": "dft", "known_error": "In our tests its isomer shifts missed 16 measured ones by 0.5 mm/s on average, and its quadrupole couplings missed 83 measured ones of various elements, three of them Sb's, by 10% in the median."}, "notes": ["The parameters are for atoms at rest. Velocities are for the γ ray of 37.13 keV. The coupling is eQVzz, for the ground level's tabulated quadrupole moment Q of −543 mb (Stone, IAEA, INDC(NDS)-0833, 2021).", "The isomer shift is against InSb, from the density at the nucleus by a straight line that is fitted to the measured shifts of 16 sites. In our tests that line put InSb itself at +0.47 mm/s, and not at zero. How well it ranks similar crystals hasn't been tested.", "Spin–orbit coupling is left out, which can move the gradients at and beside Sb. In our tests it moved some heavy elements' by next to nothing, and Bi's in Bi₂Se₃ by over half.", "The remaining notes are on the crystal's structure and ground state.", "Without spin–orbit coupling, a narrow gap in r²SCAN+rVV10 of a compound of Sb, Te, Hg or Tl can be too wide as well as too narrow.", "With spin–orbit coupling a gap in r²SCAN+rVV10 is usually too narrow, so it needn't be nearer the real one than the gap without."], "values": {"sites": {"Sb": {"isomer_shift_mm_per_s": 1.75, "quadrupole_coupling_mm_per_s": -1.84, "Vzz_1e21_V_per_m2": 4.2, "asymmetry": 0.32, "Vzz_axis": "at 60° to its shortest bond (to Li)"}}}, "structure": {"cell": {"a": 8.026, "b": 4.814, "c": 8.43}, "sites": [["Li", "4c", 0.1588, 0.25, 0.0757], ["Sr", "4c", 0.0033, 0.25, 0.7079], ["Sb", "4c", 0.2767, 0.25, 0.4067]], "relaxed_in": "r²SCAN+rVV10", "starting_structure": "a measured one from the Crystallography Open Database"}, "ground_state": {"method": "r²SCAN+rVV10", "program": "dft", "energy_above_hull_meV_per_atom": 0, "magnetic_order": "none"}, "notes_on_the_results": {"notes": ["By Löwdin's projections, Sb's valence shell holds 1.49 s and 4.30 p electrons, of which the p orbital along the axis of Vzz holds 1.42 electrons, and the two across it 1.44 each on average. These counts move charge from anions to cations, so they compare only between sites with like neighbours, and to about 0.03 electron. In our tests an imbalance of under 0.2 electron followed the gradient poorly. In a few test crystals an s electron was worth about −19 mm/s of shift, and a p electron +1."]}, "run_times": {"this_property": ["r²SCAN+rVV10 single point with electric field gradients (12 atoms, 128 k-points): 18 s on 4 vCPUs (AMD EPYC).", "r²SCAN+rVV10 single point (12 atoms, 128 k-points): 31 s on 4 vCPUs (AMD EPYC).", "Together these used 3.3 vCPU-minutes."]}}